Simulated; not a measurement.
{"material": "MgS₀.₀₆₂₅Se₀.₉₃₇₅/InP on InP(110)", "family": "junctions between semiconductors of different families", "design": {"substrate": "InP", "face": "110", "first": "MgS0.0625Se0.9375", "second": "InP"}, "junction": "MgS₀.₀₆₂₅Se₀.₉₃₇₅/InP on InP(110)", "substrate": "InP", "face": "110", "method": "VASP. Each layer is strained to the substrate's lattice and relaxed in r²SCAN+rVV10. Its band edges are HSE06's, plus the shift that spin–orbit coupling gives the valence edge in r²SCAN. A superlattice of the two, relaxed in r²SCAN, lines them up. An alloy's conduction edge is the centre of its lowest unfolded valley. Its valence edge comes from the centre of its cell's three top levels, split again by the standard three-band formula, with its parents' calculated splitting under this strain and the cell's own strength of spin–orbit coupling.", "check_against_measurements": {"summary": "Against 14 measured junctions between families, the barrier for holes missed by 0.38 eV on average and by up to 0.75. Ten have germanium or its tin alloy as one side, six of them from one laboratory, and all ten steps came out too large in size. Only two join a III–V to a II–VI, and both came out about 0.2 eV too small. The other two, with silicon and copper chloride, came out 0.6 eV too small, and silicon-rich layers were left out of these rules after that was seen. Ten were measured on (001), where the offset depends on the interface's make-up, and all were calculated on (110). Barriers for electrons missed by 0.34 on average, their changes were no better than predicting none, and the gaps weren't scored.", "properties": {"barrier for holes": {"bar": "missed, with values 0.38 eV off on average against a bar of 0.34, though its error in a change is 0.17 where predicting no change has 0.49", "least_change_taken_as_resolved": "0.65 eV"}}, "failed": {"barrier for electrons": "an error in a change of 0.34 eV, against a bar of 0.17 and 0.33 for predicting no change"}}, "limits": "The atoms are at rest and the interfaces abrupt. Each layer is taken as coherent and uniform, whether or not it could be grown so. This method's gaps are mostly too small, by up to about 0.3 eV in cubic III–V compounds, 0.5 in cubic II–VI ones and 0.9 in ZnO, so it can close a narrow gap that is really open. Real interfaces between families mix and dope each other, which is left out. Against the centre of the top levels in cells of 256 atoms, in r²SCAN without spin–orbit coupling, an alloy's valence edge was mostly within 0.04 eV, but up to 0.12 too low in alloys of very unlike anions, whose highest, partly localised level lay up to 0.18 above it. The small cell also mixes the valleys, so the conduction edge can lie 0.3 eV above the cell's lowest level, and is then uncertain by about 0.1.", "definition": "A barrier is the step in energy that a carrier meets in passing from the first layer into the second, as the mean of the superlattice's two interfaces. For electrons it is the second layer's conduction edge less the first's, and for holes the first layer's valence edge less the second's.", "barriers_eV": {"HSE06": {"electrons": -0.758, "holes": -1.499}, "HSE06 with spin–orbit coupling": {"electrons": -0.758, "holes": -1.414}}, "alignment_as_calculated": "of type I, with both carriers in the second layer", "first_layer": {"material": "MgS0.0625Se0.9375", "cell": "one special quasirandom structure of 32 atoms", "unstrained_a_by_Vegards_law_A": 5.916, "mean_strain_in_plane_percent": -0.52, "strain_along_growth_axis_percent": 0.41, "mean_tensile_stress_in_plane_GPa": -0.4, "mean_bond_lengths_A": {"Mg–S": 2.47, "Mg–Se": 2.562}, "band_gap_eV": {"HSE06": 3.668, "HSE06 with spin–orbit coupling": 3.556}, "HSE06_valleys_above_conduction_edge_eV": {"Γ": [0.0], "X": [0.61, 0.61, 0.6], "Δ": [0.8, 0.8, 0.79], "L": [1.65, 1.65, 1.6, 1.6]}, "splitting_of_top_two_valence_bands_from_its_parents_under_this_strain_eV": 0.033, "small_cells_own_highest_level_above_the_valence_edge_eV": 0.001, "structure_before_relaxing": {"cell_A": [[8.323, 0.0, 0.0], [0.0, 11.77, 0.0], [0.0, 0.0, 8.393]], "symbols": ["Mg", "S", "Mg", "Se", "Mg", "Se", "Mg", "Se", "Mg", "Se", "Mg", "Se", "Mg", "Se", "Mg", "Se", "Mg", "Se", "Mg", "Se", "Mg", "Se", "Mg", "Se", "Mg", "Se", "Mg", "Se", "Mg", "Se", "Mg", "Se"], "positions_A": [[0.0, 0.0, 1.049], [0.0, 1.471, 3.147], [2.081, 2.942, 3.147], [2.081, 4.414, 1.049], [0.0, 0.0, 5.246], [0.0, 1.471, 7.344], [2.081, 2.942, 7.344], [2.081, 4.414, 5.246], [0.0, 5.885, 1.049], [0.0, 7.356, 3.147], [2.081, 8.828, 3.147], [2.081, 10.299, 1.049], [0.0, 5.885, 5.246], [0.0, 7.356, 7.344], [2.081, 8.828, 7.344], [2.081, 10.299, 5.246], [4.161, 0.0, 1.049], [4.161, 1.471, 3.147], [6.242, 2.942, 3.147], [6.242, 4.414, 1.049], [4.161, 0.0, 5.246], [4.161, 1.471, 7.344], [6.242, 2.942, 7.344], [6.242, 4.414, 5.246], [4.161, 5.885, 1.049], [4.161, 7.356, 3.147], [6.242, 8.828, 3.147], [6.242, 10.299, 1.049], [4.161, 5.885, 5.246], [4.161, 7.356, 7.344], [6.242, 8.828, 7.344], [6.242, 10.299, 5.246]]}, "structure_after_relaxing": {"cell_A": [[8.323, 0.0, 0.0], [0.0, 11.77, 0.0], [0.0, 0.0, 8.401]], "symbols": ["Mg", "S", "Mg", "Se", "Mg", "Se", "Mg", "Se", "Mg", "Se", "Mg", "Se", "Mg", "Se", "Mg", "Se", "Mg", "Se", "Mg", "Se", "Mg", "Se", "Mg", "Se", "Mg", "Se", "Mg", "Se", "Mg", "Se", "Mg", "Se"], "positions_A": [[0.0, 0.079, 1.11], [-0.0, 1.465, 3.155], [2.011, 2.893, 3.16], [2.071, 4.378, 1.066], [-0.0, 0.043, 5.182], [0.0, 1.456, 7.338], [2.077, 2.946, 7.347], [2.066, 4.397, 5.238], [0.0, 5.871, 1.045], [0.0, 7.35, 3.139], [2.082, 8.833, 3.147], [2.067, 10.324, 1.06], [0.0, 5.909, 5.253], [-0.0, 7.356, 7.359], [2.08, 8.845, 7.361], [2.072, 10.306, 5.244], [4.161, 0.023, 1.055], [4.161, 1.484, 3.156], [6.311, 2.893, 3.16], [6.251, 4.378, 1.066], [4.161, 0.013, 5.249], [4.161, 1.472, 7.347], [6.246, 2.946, 7.347], [6.257, 4.397, 5.238], [4.161, 5.86, 1.053], [4.161, 7.344, 3.142], [6.241, 8.833, 3.147], [6.256, 10.324, 1.061], [4.161, 5.869, 5.237], [4.161, 7.342, 7.35], [6.243, 8.844, 7.361], [6.25, 10.306, 5.244]]}}, "second_layer": {"material": "InP", "cell": "four atoms", "unstrained_a_by_Vegards_law_A": 5.885, "mean_strain_in_plane_percent": 0.0, "strain_along_growth_axis_percent": -0.0, "mean_tensile_stress_in_plane_GPa": -0.0, "mean_bond_lengths_A": {"In–P": 2.548}, "band_gap_eV": {"HSE06": 1.411, "HSE06 with spin–orbit coupling": 1.384}, "HSE06_valleys_above_conduction_edge_eV": {"Γ": [0.0], "L": [0.81, 0.81, 0.81, 0.81], "X": [0.97, 0.97, 0.97], "Δ": [1.04, 1.04, 1.04]}, "r2SCAN_splitting_of_top_two_valence_bands_eV": 0.0, "structure_before_relaxing": {"cell_A": [[4.161, 0.0, 0.0], [0.0, 5.885, 0.0], [0.0, 0.0, 4.161]], "symbols": ["In", "P", "In", "P"], "positions_A": [[0.0, 0.0, 1.04], [0.0, 1.471, 3.121], [2.081, 2.942, 3.121], [2.081, 4.414, 1.04]]}, "structure_after_relaxing": {"cell_A": [[4.161, 0.0, 0.0], [0.0, 5.885, 0.0], [0.0, 0.0, 4.161]], "symbols": ["In", "P", "In", "P"], "positions_A": [[0.0, 0.0, 1.04], [0.0, 1.471, 3.121], [2.081, 2.942, 3.121], [2.081, 4.414, 1.04]]}}, "superlattice_before_relaxing": {"cell_A": [[8.323, 0.0, 0.0], [0.0, 11.77, 0.0], [0.0, 0.0, 33.447]], "symbols": ["Mg", "S", "Mg", "Se", "Mg", "Se", "Mg", "Se", "Mg", "Se", "Mg", "Se", "Mg", "Se", "Mg", "Se", "Mg", "Se", "Mg", "Se", "Mg", "Se", "Mg", "Se", "Mg", "Se", "Mg", "Se", "Mg", "Se", "Mg", "Se", "Mg", "S", "Mg", "Se", "Mg", "Se", "Mg", "Se", "Mg", "Se", "Mg", "Se", "Mg", "Se", "Mg", "Se", "Mg", "Se", "Mg", "Se", "Mg", "Se", "Mg", "Se", "Mg", "Se", "Mg", "Se", "Mg", "Se", "Mg", "Se", "In", "P", "In", "P", "In", "P", "In", "P", "In", "P", "In", "P", "In", "P", "In", "P", "In", "P", "In", "P", "In", "P", "In", "P", "In", "P", "In", "P", "In", "P", "In", "P", "In", "P", "In", "P", "In", "P", "In", "P", "In", "P", "In", "P", "In", "P", "In", "P", "In", "P", "In", "P", "In", "P", "In", "P", "In", "P", "In", "P", "In", "P", "In", "P"], "positions_A": [[0.0, 0.079, 1.11], [8.323, 1.465, 3.155], [2.011, 2.893, 3.16], [2.071, 4.378, 1.066], [8.323, 0.043, 5.182], [0.0, 1.456, 7.338], [2.077, 2.946, 7.347], [2.066, 4.397, 5.238], [0.0, 5.871, 1.045], [0.0, 7.35, 3.139], [2.082, 8.833, 3.147], [2.067, 10.324, 1.06], [0.0, 5.909, 5.253], [8.323, 7.356, 7.359], [2.08, 8.845, 7.361], [2.072, 10.306, 5.244], [4.161, 0.023, 1.055], [4.161, 1.484, 3.156], [6.311, 2.893, 3.16], [6.251, 4.378, 1.066], [4.161, 0.013, 5.249], [4.161, 1.472, 7.347], [6.246, 2.946, 7.347], [6.257, 4.397, 5.238], [4.161, 5.86, 1.053], [4.161, 7.344, 3.142], [6.241, 8.833, 3.147], [6.256, 10.324, 1.061], [4.161, 5.869, 5.237], [4.161, 7.342, 7.35], [6.243, 8.844, 7.361], [6.25, 10.306, 5.244], [0.0, 0.079, 9.511], [8.323, 1.465, 11.556], [2.011, 2.893, 11.561], [2.071, 4.378, 9.466], [8.323, 0.043, 13.583], [0.0, 1.456, 15.739], [2.077, 2.946, 15.748], [2.066, 4.397, 13.639], [0.0, 5.871, 9.446], [0.0, 7.35, 11.54], [2.082, 8.833, 11.547], [2.067, 10.324, 9.461], [0.0, 5.909, 13.654], [8.323, 7.356, 15.76], [2.08, 8.845, 15.762], [2.072, 10.306, 13.645], [4.161, 0.023, 9.456], [4.161, 1.484, 11.557], [6.311, 2.893, 11.561], [6.251, 4.378, 9.466], [4.161, 0.013, 13.649], [4.161, 1.472, 15.748], [6.246, 2.946, 15.748], [6.257, 4.397, 13.639], [4.161, 5.86, 9.454], [4.161, 7.344, 11.542], [6.241, 8.833, 11.547], [6.256, 10.324, 9.461], [4.161, 5.869, 13.638], [4.161, 7.342, 15.751], [6.243, 8.844, 15.762], [6.25, 10.306, 13.645], [0.0, 0.0, 17.842], [0.0, 1.471, 19.923], [2.081, 2.942, 19.923], [2.081, 4.414, 17.842], [0.0, 0.0, 22.004], [0.0, 1.471, 24.084], [2.081, 2.942, 24.084], [2.081, 4.414, 22.004], [0.0, 0.0, 26.165], [0.0, 1.471, 28.246], [2.081, 2.942, 28.246], [2.081, 4.414, 26.165], [0.0, 0.0, 30.326], [0.0, 1.471, 32.407], [2.081, 2.942, 32.407], [2.081, 4.414, 30.326], [0.0, 5.885, 17.842], [0.0, 7.356, 19.923], [2.081, 8.828, 19.923], [2.081, 10.299, 17.842], [0.0, 5.885, 22.004], [0.0, 7.356, 24.084], [2.081, 8.828, 24.084], [2.081, 10.299, 22.004], [0.0, 5.885, 26.165], [0.0, 7.356, 28.246], [2.081, 8.828, 28.246], [2.081, 10.299, 26.165], [0.0, 5.885, 30.326], [0.0, 7.356, 32.407], [2.081, 8.828, 32.407], [2.081, 10.299, 30.326], [4.161, 0.0, 17.842], [4.161, 1.471, 19.923], [6.242, 2.942, 19.923], [6.242, 4.414, 17.842], [4.161, 0.0, 22.004], [4.161, 1.471, 24.084], [6.242, 2.942, 24.084], [6.242, 4.414, 22.004], [4.161, 0.0, 26.165], [4.161, 1.471, 28.246], [6.242, 2.942, 28.246], [6.242, 4.414, 26.165], [4.161, 0.0, 30.326], [4.161, 1.471, 32.407], [6.242, 2.942, 32.407], [6.242, 4.414, 30.326], [4.161, 5.885, 17.842], [4.161, 7.356, 19.923], [6.242, 8.828, 19.923], [6.242, 10.299, 17.842], [4.161, 5.885, 22.004], [4.161, 7.356, 24.084], [6.242, 8.828, 24.084], [6.242, 10.299, 22.004], [4.161, 5.885, 26.165], [4.161, 7.356, 28.246], [6.242, 8.828, 28.246], [6.242, 10.299, 26.165], [4.161, 5.885, 30.326], [4.161, 7.356, 32.407], [6.242, 8.828, 32.407], [6.242, 10.299, 30.326]]}, "superlattice_after_relaxing": {"cell_A": [[8.323, 0.0, 0.0], [0.0, 11.77, 0.0], [0.0, 0.0, 33.447]], "symbols": ["Mg", "S", "Mg", "Se", "Mg", "Se", "Mg", "Se", "Mg", "Se", "Mg", "Se", "Mg", "Se", "Mg", "Se", "Mg", "Se", "Mg", "Se", "Mg", "Se", "Mg", "Se", "Mg", "Se", "Mg", "Se", "Mg", "Se", "Mg", "Se", "Mg", "S", "Mg", "Se", "Mg", "Se", "Mg", "Se", "Mg", "Se", "Mg", "Se", "Mg", "Se", "Mg", "Se", "Mg", "Se", "Mg", "Se", "Mg", "Se", "Mg", "Se", "Mg", "Se", "Mg", "Se", "Mg", "Se", "Mg", "Se", "In", "P", "In", "P", "In", "P", "In", "P", "In", "P", "In", "P", "In", "P", "In", "P", "In", "P", "In", "P", "In", "P", "In", "P", "In", "P", "In", "P", "In", "P", "In", "P", "In", "P", "In", "P", "In", "P", "In", "P", "In", "P", "In", "P", "In", "P", "In", "P", "In", "P", "In", "P", "In", "P", "In", "P", "In", "P", "In", "P", "In", "P", "In", "P"], "positions_A": [[-0.0, 0.066, 1.119], [8.323, 1.426, 3.182], [2.017, 2.837, 3.17], [2.071, 4.364, 1.097], [8.323, 0.015, 5.2], [0.0, 1.421, 7.351], [2.076, 2.906, 7.348], [2.071, 4.35, 5.239], [-0.0, 5.884, 1.04], [-0.0, 7.309, 3.17], [2.082, 8.784, 3.167], [2.067, 10.296, 1.093], [-0.0, 5.847, 5.263], [8.323, 7.317, 7.356], [2.075, 8.811, 7.351], [2.067, 10.274, 5.245], [4.161, 0.01, 1.041], [4.161, 1.432, 3.17], [6.306, 2.837, 3.17], [6.251, 4.364, 1.097], [4.161, -0.036, 5.257], [4.161, 1.43, 7.353], [6.247, 2.906, 7.348], [6.251, 4.35, 5.239], [4.161, 5.867, 1.055], [4.161, 7.307, 3.175], [6.241, 8.784, 3.167], [6.256, 10.296, 1.093], [4.161, 5.829, 5.257], [4.161, 7.314, 7.355], [6.247, 8.811, 7.351], [6.256, 10.274, 5.245], [0.0, 0.022, 9.505], [8.323, 1.429, 11.531], [2.016, 2.846, 11.534], [2.072, 4.349, 9.457], [8.323, 0.012, 13.549], [0.0, 1.442, 15.695], [2.077, 2.95, 15.763], [2.069, 4.34, 13.611], [0.0, 5.845, 9.447], [0.0, 7.312, 11.544], [2.082, 8.793, 11.533], [2.067, 10.279, 9.452], [0.0, 5.834, 13.631], [8.323, 7.333, 15.716], [2.079, 8.845, 15.747], [2.066, 10.275, 13.613], [4.161, -0.031, 9.452], [4.161, 1.436, 11.546], [6.306, 2.846, 11.534], [6.251, 4.349, 9.457], [4.161, -0.042, 13.63], [4.161, 1.448, 15.724], [6.246, 2.95, 15.763], [6.253, 4.34, 13.611], [4.161, 5.83, 9.452], [4.161, 7.309, 11.54], [6.241, 8.793, 11.533], [6.256, 10.279, 9.452], [4.161, 5.81, 13.614], [4.161, 7.328, 15.697], [6.244, 8.845, 15.747], [6.257, 10.275, 13.613], [0.0, -0.053, 17.934], [-0.0, 1.53, 19.919], [2.08, 3.007, 19.903], [2.081, 4.416, 17.79], [0.0, 0.053, 22.004], [0.0, 1.521, 24.089], [2.08, 2.994, 24.084], [2.08, 4.462, 22.0], [0.0, 0.053, 26.175], [-0.0, 1.517, 28.266], [2.08, 2.993, 28.248], [2.08, 4.464, 26.167], [-0.0, 0.058, 30.366], [-0.0, 1.466, 32.483], [2.078, 2.89, 32.301], [2.081, 4.477, 30.326], [0.0, 5.837, 17.949], [0.0, 7.418, 19.93], [2.08, 8.892, 19.903], [2.082, 10.295, 17.786], [-0.0, 5.937, 22.008], [0.0, 7.408, 24.088], [2.081, 8.88, 24.084], [2.081, 10.348, 22.0], [0.0, 5.936, 26.17], [-0.0, 7.405, 28.252], [2.08, 8.878, 28.247], [2.08, 10.351, 26.167], [-0.0, 5.951, 30.348], [-0.0, 7.354, 32.465], [2.079, 8.781, 32.315], [2.082, 10.356, 30.329], [4.161, -0.05, 17.951], [4.161, 1.533, 19.93], [6.242, 3.007, 19.903], [6.242, 4.416, 17.79], [4.161, 0.052, 22.008], [4.161, 1.523, 24.088], [6.242, 2.994, 24.084], [6.242, 4.462, 22.0], [4.161, 0.052, 26.17], [4.161, 1.52, 28.253], [6.243, 2.993, 28.248], [6.242, 4.464, 26.167], [4.161, 0.062, 30.347], [4.161, 1.471, 32.457], [6.245, 2.89, 32.301], [6.241, 4.477, 30.326], [4.161, 5.842, 17.94], [4.161, 7.418, 19.926], [6.242, 8.892, 19.903], [6.24, 10.295, 17.786], [4.161, 5.936, 22.006], [4.161, 7.407, 24.088], [6.242, 8.88, 24.084], [6.242, 10.348, 22.0], [4.161, 5.935, 26.172], [4.161, 7.404, 28.256], [6.242, 8.878, 28.247], [6.242, 10.351, 26.167], [4.161, 5.954, 30.357], [4.161, 7.353, 32.481], [6.243, 8.781, 32.315], [6.241, 10.356, 30.329]]}, "run_times": ["r²SCAN+rVV10 relaxation of a strained layer in VASP, 2 runs (4 to 32 atoms): 53 to 3,019 s each on 16 vCPUs (AMD EPYC, Intel Xeon).", "r²SCAN and HSE06 levels of a strained layer in VASP, 2 runs (4 to 32 atoms): 90 to 881 s each on 16 vCPUs (AMD EPYC, Intel Xeon).", "r²SCAN levels of a strained layer, without and with spin–orbit coupling, in VASP, 2 runs (4 to 32 atoms): 52 to 527 s each on 16 vCPUs (Intel Xeon).", "r²SCAN relaxation of the superlattice in VASP, 2 runs (128 atoms): 3,433 to 4,322 s each on 60 vCPUs (Intel Xeon)."]}